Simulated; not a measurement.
{"formula": "RbHg2Br5", "space_group": "P2_1/m", "property": "Bader charges", "method": {"name": "r²SCAN+rVV10, with Bader's analysis of the density", "program": "our DFT code", "known_error": "In our tests on over 100 crystals, our DFT code's and VASP's mean charges of an element differed by 0.01 e in the median, and by about 0.3 e at most, in perchlorates, where our DFT code's match a calculation with all the electrons."}, "notes": ["Sites are numbered by element in the order of the structure's list, and are given only where an element's atoms differ by 0.05 e or more.", "A Bader charge is not an oxidation state: in a salt it's usually smaller, and in an alloy it also counts how the atoms share the space.", "Our own script averages the atoms' charges, and gives any maximum of the density on a bond between two like atoms of a non-metal or metalloid to those atoms.", "The values leave out spin–orbit coupling.", "The remaining notes are on the crystal's structure and ground state.", "The gap of a halide in r²SCAN+rVV10 is typically 25 to 35% too narrow, by our tests."], "structure": {"cell": {"a": 8.344, "b": 6.149, "c": 10.754, "beta": 105.02}, "sites": [["Rb", "2e", 0.0502, 0.25, 0.2585], ["Hg", "2e", 0.5393, 0.25, 0.8725], ["Hg", "2e", 0.6354, 0.25, 0.4329], ["Br", "2e", 0.2422, 0.25, 0.8651], ["Br", "2e", 0.3946, 0.25, 0.5619], ["Br", "2e", 0.465, 0.25, 0.1974], ["Br", "2e", 0.8439, 0.25, 0.9144], ["Br", "2e", 0.927, 0.25, 0.5714]], "relaxed_in": "r²SCAN+rVV10", "starting_structure": "a calculated one from the Open Quantum Materials Database"}, "values": {"mean_charges_e": {"Rb": 0.88, "Hg": 0.69, "Br": -0.45}, "charges_of_unlike_sites_e": {"Br1": -0.4, "Br2": -0.51, "Br3": -0.46, "Br4": -0.42, "Br5": -0.46}, "mean_basin_volumes_Å3": {"Rb": 31.0, "Hg": 25.0, "Br": 37.0}}, "ground_state": {"method": "r²SCAN+rVV10", "program": "our DFT code", "energy_above_hull_meV_per_atom": 15, "magnetic_order": "none"}, "run_times": {"this_property": ["Our DFT code, r²SCAN+rVV10 single point with Bader charges (16 atoms, 72 k-points): 13 s on 16 vCPUs (AMD EPYC)."]}}